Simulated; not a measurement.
{"formula": "FeSiO3", "space_group": "Ibam", "property": "relaxed structure and ground state", "method": {"name": "RPBE", "program": "dft", "in_general": "The crystal is relaxed with density functional theory in a plane-wave PAW code, using RPBE, a GGA functional, with spin. DFT starts from a learned potential's guess (PET-MAD or PET-OMat) where that lies near the starting structure, and from the starting structure too where the guess goes far. A few collinear magnetic orders are tried wherever a moment survives, and the relaxation keeps the starting symmetry unless such an order lowers it. All this is at 0 K, for perfectly ordered crystals, without zero-point energy, spin–orbit coupling, a Hubbard U or long-range dispersion forces."}, "values": {"volume_Å3_per_atom": 12.74, "density_g_per_cm3": 3.44, "formation_energy_eV_per_atom": -1.889, "band_gap_eV": 0.75, "least_direct_gap_eV": 0.75, "magnetic_order": "antiferromagnetic", "net_spin_moment_μB_per_formula_unit": 0.0, "largest_atomic_spin_moment_μB": 3.28}, "structure": {"cell": {"a": 9.22, "b": 10.12, "c": 5.464}, "sites": [["Fe", "8f", 0.1533, 0, 0.25], ["Si", "8j", 0.0892, 0.3016, 0], ["O", "8g", 0, 0.3412, 0.25], ["O", "8j", 0.1145, 0.1398, 0], ["O", "8j", 0.241, 0.3866, 0]], "relaxed_in": "RPBE", "starting_structure": "a measured one from the Crystallography Open Database", "before_relaxation": {"space_group": "Pbca", "cell": {"a": 5.239, "b": 18.417, "c": 9.073}, "sites": [["Fe", "8c", 0.1259, 0.1242, 0.1539], ["Fe", "8c", 0.1338, 0.1223, 0.5145], ["Si", "8c", 0.0486, 0.7276, 0.661], ["Si", "8c", 0.211, 0.0268, 0.8346], ["O", "8c", 0.039, 0.6847, 0.166], ["O", "8c", 0.06, 0.6881, 0.5039], ["O", "8c", 0.084, 0.5523, 0.7027], ["O", "8c", 0.182, 0.1977, 0.736], ["O", "8c", 0.193, 0.567, 0.9804], ["O", "8c", 0.215, 0.5611, 0.3374]]}}, "measured": ["The calculation began from the structure of COD 9006422 (Hugh-Jones et al., Physics and Chemistry of Minerals, 1997, doi:10.1007/s002690050042)."], "notes_on_the_results": {"notes": ["Relaxed FeSiO₃: space group Ibam, 20 atoms in the primitive cell, 12.74 Å³ per atom, 3.44 g/cm³", "The crystal began in space group Pbca with 80 atoms in the primitive cell, and ended within 0.03 Å of this higher symmetry.", "Neighbours: Fe has 4 O (2 at 2.00 and 2 at 2.03 Å) and 3 Fe (2 at 2.73 and 1 at 2.83 Å) [FeO₄, with angles of 92, 98, 123 and 159°]. Si has 4 O (3 at 1.64 and 1 at 1.65 Å) [SiO₄ tetrahedron, angles 107 to 113°]. O1 has 2 Si at 1.64 Å (152° apart). O2 has 1 Si at 1.65 Å and 2 Fe at 2.00 Å. O3 has 1 Si at 1.64 Å and 2 Fe at 2.03 Å. The shortest Si–Si distance is 3.19 Å and Fe–Si 3.40 Å.", "DFT ends in this structure from a learned potential's guess, which lay near the starting structure.", "Formation energy: −1.889 eV per atom, from ferromagnetic bcc Fe (space group Im-3m), Si (space group Fd-3m) and O₂ molecules.", "Magnetism: antiferromagnetic, with no net moment. Spins are opposed in half of the Fe–Fe pairs at 2.73 Å and in none at 2.83 Å. The spins form (001) layers 2.7 Å apart, two up and two down. The moments within atomic spheres, whose radii are about 0.4 of each atom's shortest bond and so grow with it, are Fe ±3.28; O2 ±0.12 and 0.00; O3 ±0.14 and 0.00 μB.", "This is the lowest state found from 86 collinear starts. On the structure relaxed from parallel spins, rougher runs with fewer k-points give the states these energies in meV per Fe, by the share of Fe–Fe pairs that are opposed: none at 2.61 Å, all at 5.34 Å and all at 5.38 Å, −2.4; none at 2.61 Å, none at 5.34 Å and all at 5.38 Å, −1.5; none at 2.61 Å, half at 5.34 Å and half at 5.38 Å, −1.2; none at 2.61 Å, all at 5.34 Å and none at 5.38 Å, −1.0; parallel, 0; this order (half at 2.61 Å, none at 5.34 Å and none at 5.38 Å), +30; all at 2.61 Å, all at 5.34 Å and all at 5.38 Å, +166. With each relaxed and with the full k-points, this state lies 15.8 meV per Fe below parallel spins. The order that is lowest in the list ends 13.4 meV per Fe above this one. The list leaves out further states, from +40 up. In the list, the state at +166 is a metal.", "This order shifts atoms by up to 0.08 Å, which is averaged out in the structure above. Before that averaging, Fe has 4 O at 1.98 to 2.06 Å.", "Band gap (RPBE): 0.75 eV, direct. That is in the zone of the magnetic cell, which is 4 times as large as the crystal's primitive cell and folds its bands."]}, "run_times": {"this_calculation": ["The learned potential PET-OMat, first guess at the structure, which DFT may not use (80 atoms): 17 s on 4 vCPUs (AMD EPYC).", "RPBE single point, 94 runs (spin-polarised): from 14 s (80 atoms, 12 k-points, light settings) to 4.3 min (80 atoms, 24 k-points, light settings) on 16 vCPUs, summing to 75 min.", "RPBE single point (80 atoms, 12 k-points, light settings): 80 s on 4 vCPUs (Intel Xeon).", "RPBE relaxation, 10 runs (spin-polarised): from 87 s (80 atoms, 24 k-points, 6 steps) to 5.2 min (80 atoms, 40 k-points, 2 steps) on 16 vCPUs, summing to 32 min.", "RPBE single point with band energies, 2 runs (80 atoms, 54 k-points, spin-polarised): 1.9 min (bands at 25 k-points) and 4.1 min (bands at 58 k-points) on 16 vCPUs.", "Together these used 30 vCPU-hours."]}}